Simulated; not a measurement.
{"formula": "Rb2CuBr7", "space_group": "I4/mmm", "property": "band gap", "method": {"name": "HSE06, without phonons or spin–orbit coupling, but for the values that name the coupling", "program": "dft", "known_error": "In our tests on 80 compounds of Cu or Ag, HSE06 missed the measured gap by 0.35 eV on average, and was usually too narrow."}, "notes": ["HSE06's band edges were sought on its k-mesh, at points where the ground state's bands lie at or near their edges, and where its own levels pointed to a narrower gap. So a place that symmetry doesn't fix is usually taken from those bands, and is only rough.", "Coordinates of k are in the reciprocal axes of the conventional cell."], "structure": {"cell": {"a": 7.74, "c": 10.927}, "sites": [["Rb", "4d", 0, 0.5, 0.25], ["Cu", "2a", 0, 0, 0], ["Br", "2b", 0, 0, 0.5], ["Br", "4e", 0, 0, 0.2677], ["Br", "8h", 0.214, 0.214, 0]], "relaxed_in": "r²SCAN+rVV10", "starting_structure": "a calculated one from the Alexandria database"}, "values": {"band_gap_eV": 1.1, "gap_type": "direct", "valence_top_at": "near k = (0.5, 0.5, 0.44)", "conduction_bottom_at": "near k = (0.5, 0.5, 0.44)", "least_direct_gap_eV": 1.1, "band_gap_with_spin_orbit_eV": 1.08}, "ground_state": {"method": "r²SCAN+rVV10", "program": "dft", "energy_above_hull_meV_per_atom": 45, "band_gap_eV": 0.58, "magnetic_order": "none"}, "notes_on_the_results": {"notes": ["The valence bands are as high at a point near k = (0.4, 0.4, 0.67), to within 0.01 eV.", "The gap with spin–orbit coupling is HSE06's, less the 0.02 eV that the coupling takes from the gap in r²SCAN on this structure."]}, "run_times": {"this_property": ["HSE06 single point with band energies (10 atoms, 75 k-points, bands at 8 k-points): 12 s on 16 vCPUs (AMD EPYC 9R45).", "r²SCAN single point, 2 runs (10 atoms): 6 s (3×3×3 k-mesh) and 11 s (5×5×5 k-mesh) on 4 vCPUs (Intel Xeon).", "r²SCAN single point with band energies, 3 runs (10 atoms, 75 k-points): from 16 s (bands at 16 k-points) to 24 s (bands at 61 k-points) on 4 vCPUs (Intel Xeon), summing to 57 s.", "r²SCAN+SOC single point with band energies (10 atoms, 75 k-points, with a search for the band edges over many further k-points): 17 s on 16 vCPUs (Intel Xeon).", "Together these used 13 vCPU-minutes.", "Of these, the runs added for a study of the band edges with spin–orbit coupling (methods run: r²SCAN, r²SCAN+SOC) used 9.5 vCPU-minutes.", "A calculation may also rest on runs that weren't added for it."]}}